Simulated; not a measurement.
{"formula": "LaMg2Sn2", "space_group": "P4/mmm", "property": "plasma frequency and Fermi velocity", "method": {"name": "r²SCAN", "program": "The DFT code and BoltzTraP2 26.3.1", "known_error": "In our tests on 28 metals, its plasma frequencies missed the measured ones by 13% in the median and were mostly too high, most of all in the magnets Fe and FeSn, at 1.7 and 2.6 times the measured."}, "notes": ["BoltzTraP2 interpolated the bands from 366 irreducible k-points. The sums over the Fermi surface are at 300 K, without spin–orbit coupling. The plasma frequency is Drude's, unscreened. All electrons are taken to have one mean free path λ, which isn't calculated. Correlations that make electrons heavier are left out."], "caution": "The crystal's structure or ground state is in some doubt; see the notes after the results.", "structure": {"cell": {"a": 4.54, "c": 6.506}, "sites": [["La", "1a", 0, 0, 0], ["Mg", "2e", 0, 0.5, 0.5], ["Sn", "2h", 0.5, 0.5, 0.2145]], "relaxed_in": "r²SCAN", "starting_structure": "a calculated one from the Alexandria database"}, "values": {"plasma_frequency_eV": 4.01, "rms_fermi_velocity_1e5_m_per_s": 6.48, "resistivity_times_mean_free_path_1e-16_ohm_m2": 21.2, "lowest_plasma_frequency_eV": 3.59, "highest_plasma_frequency_eV": 4.75, "resistivity_times_mean_free_path_along_best_axis_1e-16_ohm_m2": 16.0, "resistivity_times_mean_free_path_along_worst_axis_1e-16_ohm_m2": 25.4}, "ground_state": {"method": "r²SCAN", "program": "dft", "energy_above_hull_meV_per_atom": 55, "magnetic_order": "none"}, "notes_on_the_results": {"notes": ["The plasma frequency is 3.59 eV in the ab plane and 4.75 along c, with a root mean square of 4.01. On their own k-mesh, these sums have 0.39 states per eV and atom at the Fermi level.", "The resistivity times λ is 25.4 × 10⁻¹⁶ Ω m² in the ab plane and 16.0 along c, with a harmonic mean of 21.2.", "The remaining notes are on the crystal's structure and ground state.", "Another structure of this formula, one from Alexandria in space group I4/mmm, lies 20 meV per atom below the crystal."]}, "run_times": {"this_property": ["r²SCAN single point with band energies, 4 runs (5 atoms, 360 k-points): from 12 s (bands at 63 k-points) to 48 s (bands at 320 k-points) on 4 vCPUs (Intel Xeon), summing to 92 s.", "r²SCAN single point with band energies (5 atoms, 360 k-points, bands at 366 k-points): 7 s on 16 vCPUs (AMD EPYC).", "BoltzTraP2, band interpolation and Boltzmann transport, 3 runs (5 atoms, 4 bands): from 4 s (63 irreducible k-points) to 8 s (366 irreducible k-points) on 4 vCPUs (AMD EPYC), summing to 17 s.", "Together these used 9.1 vCPU-minutes."]}}